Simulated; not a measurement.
{"formula": "Mg6Pd5Au", "space_group": "Cmmm", "property": "optical response and colour of a metal", "method": {"name": "r²SCAN", "program": "dft", "known_error": "In our tests on 21 metals, its reflectance near 633 nm missed the measured one by 4 percentage points in the median, but by 19 to 28 in copper, TiN and AuAl₂, and in an earlier test by 38 in VN."}, "notes": ["The spectrum is that of independent particles, without local fields or spin–orbit coupling. The free electrons' damping isn't calculated, but taken as 0.1 eV. The transitions between bands are smeared by 0.1 eV, and their lifetimes, which would smooth peaks and dips, are left out.", "A reflectance is a flat surface's at normal incidence, and the colour is that of its mirror reflection in daylight. They and ε are means over polarisations. The film is free-standing and has that mean ε, and the sunlight is AM1.5G. The sphere is far smaller than the wavelength, and a value for a range is a mean over photon energy.", "The lowest plasmon is taken as the first energy at which ε₁ rises through zero with an ε₂ under 2, or under 5 if that zero is sharp. The strongest peak of energy loss can lie far higher. Over 8 eV ε₁ often grazes zero, so the plasmon can be many eV wide, and another zero could have counted. Its energy hasn't been tested against measurement."], "values": {"unscreened_plasma_energy_of_free_electrons_eV": 7.02, "least_unscreened_plasma_energy_over_polarisations_eV": 6.73, "polarisation_of_plasmon_and_onset": "none, as they are those of the mean ε", "lowest_plasmon_eV": 14.49, "interband_onset_eV": null, "reflectance_percent": {"450 nm": 52, "550 nm": 64, "633 nm": 76, "650 nm": 78}, "permittivity_at_633_nm": {"ε1": -10, "ε2": 6.1}, "interband_ε2": {"0.5 eV": 64, "0.75 eV": 18, "1 eV": 8.2, "1.25 eV": 5.1, "1.5 eV": 4.0, "2 eV": 5.7, "3 eV": 7.5, "5 eV": 3.2}, "plasmonic_quality_−ε1/ε2_at_633_nm": 1.7, "colour_CIELAB": {"L*": 84, "a*": 5, "b*": 11, "C*": 12}, "sunlight_absorbed_by_an_opaque_piece_percent": 21, "daylight_through_a_10_nm_film_percent": 46, "width_of_hyperbolic_range_eV": 0.0, "absorption_of_a_small_sphere_in_water_um2_per_um3": {"400 to 700 nm": 30, "700 to 1350 nm": 1.8}, "mean_interband_ε2_from_800_to_2500_nm": 14}, "structure": {"cell": {"a": 4.498, "b": 13.495, "c": 6.324}, "sites": [["Mg", "4k", 0, 0, 0.2455], ["Mg", "8n", 0, 0.3315, 0.2477], ["Pd", "2b", 0.5, 0, 0], ["Pd", "4i", 0, 0.166, 0], ["Pd", "4j", 0, 0.1669, 0.5], ["Au", "2c", 0.5, 0, 0.5]], "relaxed_in": "r²SCAN", "starting_structure": "a calculated one from the Alexandria database"}, "ground_state": {"method": "r²SCAN", "program": "dft", "energy_above_hull_meV_per_atom": 2, "magnetic_order": "none"}, "notes_on_the_results": {"notes": ["The free electrons' plasma energy is 7.02 eV (7.2 along a, 7.1 along b and 6.7 along c). The mean ε₁ first rises through zero at 6.94 eV, but with an ε₂ of 2.2 that is too damped to count as a plasmon. With such a loss a zero counts only if its width is under a fifth of its energy, and this one's width is 4.05 eV. The lowest zero that is sharp, or has little loss, is the plasmon at 14.49 eV.", "Up to 8 eV, the mean ε₂ of the transitions between bands has local peaks of 7.9 at 2.9 eV and 3.4 at 5.9 eV. It is already over 1 at 0.3 eV, the lowest energy that is looked at, so no onset is given. A clear window, in which it stays under 1 just above the plasmon, is looked for only where the plasmon lies under 5 eV.", "The absorption of a small sphere of it in water has no strong, clear peak between 0.5 and 5 eV, but rises to 127 μm² per μm³ by 5 eV. The sphere's plasmon needs ε₁ near −3.5 and a small ε₂."]}, "run_times": {"this_property": ["r²SCAN single point with independent-particle optics (12 atoms, 320 k-points, 80-point k-mesh for the optics, 171 bands, k·p interpolation between the k-points): 2.2 min on 4 vCPUs (AMD EPYC)."]}}